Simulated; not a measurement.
{"formula": "Ca3Au9In2", "space_group": "Immm", "property": "plasma frequency and Fermi velocity", "method": {"name": "r²SCAN", "program": "The DFT code and BoltzTraP2 26.3.1", "known_error": "In our tests on 28 metals, its plasma frequencies missed the measured ones by 13% in the median and were mostly too high, most of all in the magnets Fe and FeSn, at 1.7 and 2.6 times the measured."}, "notes": ["BoltzTraP2 interpolated the bands from 2106 irreducible k-points. The sums over the Fermi surface are at 300 K, without spin–orbit coupling. The plasma frequency is Drude's, unscreened. All electrons are taken to have one mean free path λ, which isn't calculated. Correlations that make electrons heavier are left out."], "structure": {"cell": {"a": 4.233, "b": 10.613, "c": 13.453}, "sites": [["Ca", "2a", 0, 0, 0], ["Ca", "4i", 0, 0, 0.2904], ["Au", "2d", 0.5, 0, 0.5], ["Au", "8l", 0, 0.2995, 0.1463], ["Au", "8l", 0, 0.3735, 0.3502], ["In", "4h", 0, 0.1885, 0.5]], "relaxed_in": "r²SCAN", "starting_structure": "a calculated one from the Alexandria database"}, "values": {"plasma_frequency_eV": 4.67, "rms_fermi_velocity_1e5_m_per_s": 7.79, "resistivity_times_mean_free_path_1e-16_ohm_m2": 18.8, "lowest_plasma_frequency_eV": 4.26, "highest_plasma_frequency_eV": 4.93, "resistivity_times_mean_free_path_along_best_axis_1e-16_ohm_m2": 16.9, "resistivity_times_mean_free_path_along_worst_axis_1e-16_ohm_m2": 22.7}, "ground_state": {"method": "r²SCAN", "program": "dft", "energy_above_hull_meV_per_atom": 39, "magnetic_order": "none"}, "notes_on_the_results": {"notes": ["The plasma frequency is 4.93 eV along a, 4.79 along c and 4.26 along b, with a root mean square of 4.67. On their own k-mesh, these sums have 0.30 states per eV and atom at the Fermi level.", "The resistivity times λ is 16.9 × 10⁻¹⁶ Ω m² along a, 17.8 along c and 22.7 along b, with a harmonic mean of 18.8."]}, "run_times": {"this_property": ["r²SCAN single point with band energies, 12 runs (14 atoms, 135 k-points): from 15 s (bands at 54 k-points) to 93 s (bands at 320 k-points) on 16 vCPUs, summing to 8.5 min.", "BoltzTraP2, band interpolation and Boltzmann transport, 5 runs (14 atoms): from 6 s (7 bands, 54 irreducible k-points) to 36 s (8 bands, 2,106 irreducible k-points) on 4 vCPUs, summing to 72 s.", "Together these used 2.3 vCPU-hours."]}}